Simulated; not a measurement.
{"formula": "Cr2RhIr5", "space_group": "Amm2", "property": "magnetic ordering temperature, exchange couplings and magnons", "method": {"name": "r²SCAN linear response, with a classical Monte Carlo", "program": "The DFT code and UppASD 6.0.2"}, "notes": ["The spins are turned slightly, with all the electrons free to relax, and the energy is mapped on E = −Σ J e·e over pairs of unit vectors, so a positive J favours parallel spins.", "The model leaves out anisotropy, which can hold a collinear order against a small gain.", "The Curie–Weiss temperature is much rougher than an ordering temperature, and can have the wrong sign where couplings compete.", "A coupling's neighbours are the number of such pairs that an atom of its first site has, on average.", "An element's sites are numbered as they come in the structure.", "The values leave out spin–orbit coupling.", "The remaining notes are on the crystal's structure and ground state.", "r²SCAN puts the magnetic metals Cr, Fe and Co too low in energy beside many of their compounds, so one that has been made can seem unstable, most of all where that element is among its competing phases.", "r²SCAN can give a metal moments that are too large, or that the real one lacks, and can choose the wrong order."], "caution": "Some of these results are doubtful; see the notes after them.", "values": {"curie_temperature_K": null, "mean_field_temperature_K": null, "curie_weiss_temperature_K": 126, "model_keeps_the_order": false, "magnon_bandwidth_meV": null, "mean_spins_by_hirshfeld_partitioning_μB": {"Cr1": 1.93, "Cr2": 1.97}, "chief_couplings": [{"pair": "Cr1–Cr2", "distance_Å": 3.79, "neighbours": 6, "J_meV": -3.0}, {"pair": "Cr1–Cr2", "distance_Å": 6.6, "neighbours": 6, "J_meV": -2.7}, {"pair": "Cr1–Cr2", "distance_Å": 7.18, "neighbours": 6, "J_meV": 8.6}, {"pair": "Cr2–Cr2", "distance_Å": 4.31, "neighbours": 2, "J_meV": -3.5}, {"pair": "Cr2–Cr2", "distance_Å": 5.41, "neighbours": 6, "J_meV": 4.8}, {"pair": "Cr1–Cr1", "distance_Å": 4.31, "neighbours": 2, "J_meV": -3.4}, {"pair": "Cr1–Cr1", "distance_Å": 5.41, "neighbours": 2, "J_meV": 8.1}, {"pair": "Cr1–Cr1", "distance_Å": 5.41, "neighbours": 4, "J_meV": 5.9}]}, "structure": {"cell": {"a": 4.309, "b": 5.412, "c": 9.354}, "sites": [["Cr", "2a", 0, 0, 0], ["Cr", "2b", 0.5, 0, 0.3332], ["Rh", "2a", 0, 0, 0.4986], ["Ir", "2b", 0.5, 0, 0.8344], ["Ir", "4d", 0, 0.2479, 0.2503], ["Ir", "4e", 0.5, 0.249, 0.0823]], "relaxed_in": "r²SCAN", "starting_structure": "a calculated one from the Open Quantum Materials Database"}, "ground_state": {"method": "r²SCAN", "program": "dft", "energy_above_hull_meV_per_atom": 38, "magnetic_order": "ferromagnetic"}, "notes_on_the_results": {"notes": ["In this calculation it is a metal. The moments on Rh (0.30 μB), Ir1 (0.31 μB), Ir2 (0.31 μB) and Ir3 (0.31 μB) count as induced, and not as spins. Induced moments are by Hirshfeld's partitioning. The spins of Cr1 and Cr2 are given the atoms' own moments, by Hirshfeld's partitioning, since the DFT code's figure for the moment that turns with each is much smaller, or of the other sign. The magnons depend on that choice, and are rough.", "All of one atom's couplings add up to: Cr1 +32.3, Cr2 +32.6 meV. The model fades them out between 12 and 24 Å, and each sum is of the faded ones, though the chief couplings are given whole. Couplings that aren't listed change these sums markedly.", "Cooled in UppASD, the model ends in a spiral with a period of about 6.2 Å, 31 meV per spin below this order. That gain is 65.6% of the cooled state's energy. In that state the Cr1–Cr2 pairs at 3.79 Å that are parallel in this order have a mean cosine of −0.59, and the Cr1–Cr2 pairs at 6.60 Å that are parallel in this order have a mean cosine of −0.59.", "In a classical Monte Carlo (UppASD) the cooled state orders at 289 K, against 360 K in mean field. Since that state isn't the collinear order that was calculated, neither of its temperatures is given as a value. Couplings from small turns may not hold so far from the calculated order, so they suggest only that turning some spins would lower it.", "The response is on a k-mesh of 972 points, with a smearing of 0.1 eV.", "A metal's distant couplings converge slowly. In our test on 142 metals of up to 16 atoms, by the force theorem, a k-mesh 1.5 times as fine, with the couplings faded out by 36 Å, changed the mean-field temperature by a median 1%. It changed those stiffnesses and magnon speeds that we would give as values by a median 3%, and one in ten by over 14%, and it reversed the order's stability against small turns in 9 of the metals."]}, "run_times": {"this_property": ["r²SCAN single point (8 atoms, 120 k-points, spin-polarised, light settings): 18 s on 4 vCPUs (AMD EPYC).", "r²SCAN single point with exchange couplings (8 atoms, 972 k-points, spin-polarised): 29 min on 16 vCPUs (Intel Xeon).", "UppASD, classical Heisenberg Monte Carlo temperature scan with the model's ground state (2 spins and 1,078 couplings per cell, supercells of some thousands of spins): 4.0 min on 4 vCPUs (AMD EPYC).", "Together these used 8.1 vCPU-hours."]}}